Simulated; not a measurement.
{"formula": "HgSe", "space_group": "P3_221", "property": "point defect", "of": {"defect": "Hg on Se's site"}, "method": {"name": "r²SCAN+rVV10 supercell at one k-point, searched from several starting structures in PBEsol, corrected for its size, and set against HSE06's band edges", "program": "VASP 6.6.1, with our DFT code for the band edges and the permittivity, and pydefect 0.10.1 for the correction", "known_error": "This sort of defect wasn't checked systematically, but donors' levels deeper than 0.1 eV were 0.4 eV from measured ones on average, and anion vacancies' 0.6 eV; formation energies were 0.5 eV off for Schottky and Frenkel pairs, nearly all in halides, and a like calculation of neutral oxygen vacancies was 0.8 eV off."}, "notes": ["Charges from +2 to −4 were calculated, in a supercell of 54 atoms whose images lie 12.3 Å apart. There, at one mean-value k-point, away from Γ, VASP relaxed 21 defect structures with PBEsol, and then, with r²SCAN+rVV10, the best at each charge that the defect held. A relaxation stops, often at its first step in the second functional, once it is predicted to gain under 4 meV more in the first or 8 meV in the second, and that gain is counted. One that runs out of steps may have up to 50 meV left. The size correction (after Kumagai and Oba) uses a static permittivity of 20 to 29 by axis.", "The remaining notes are on the crystal's structure and ground state.", "Without spin–orbit coupling, a narrow gap in r²SCAN+rVV10 of a compound of Sb, Te, Hg or Tl can be too wide as well as too narrow."], "caution": "Some of these results are doubtful; see the notes after them.", "structure": {"cell": {"a": 4.299, "c": 9.793}, "sites": [["Hg", "3a", 0.3041, 0, "2/3"], ["Se", "3b", 0.4857, 0, "1/6"]], "relaxed_in": "r²SCAN+rVV10", "starting_structure": "a calculated one from the Materials Project"}, "values": {"host_band_gap_eV": 1.42, "stable_charges": [2, 1, 0], "transition_levels": [{"charges": "+2/+1", "above_valence_band_eV": 0.91, "below_conduction_band_eV": 0.52}, {"charges": "+1/0", "above_valence_band_eV": 0.93, "below_conduction_band_eV": 0.5}], "formation_energy_with_fermi_level_at_valence_band_top_eV": {"+2": -0.67, "+1": 0.23, "0": 1.16}, "formation_energy_with_fermi_level_in_mid_gap_eV": 0.75, "growth_for_these_energies": {"favours_the_defect": "most", "chemical_potentials_from_elements_at_0_K_eV": {"Hg": 0.0, "Se": -0.51}, "in_equilibrium_with": ["elemental Hg"]}, "opposite_growth": {"chemical_potentials_from_elements_at_0_K_eV": {"Hg": -0.51, "Se": 0.0}, "in_equilibrium_with": ["elemental Se"], "adds_to_formation_energy_eV": 1.01}, "unpaired_electrons": {"+2": 0, "+1": 1, "0": 0}, "capture_of_a_carrier": {"charge_before": 1, "captures": "hole", "zero_phonon_line_eV": 0.91, "relaxation_energy_eV": 0.34, "mean_phonon_energy_meV": 11, "huang_rhys_factor": 30.1, "classical_barrier_to_nonradiative_capture_eV": 0.24, "emission_peak_if_radiative_eV": 0.57, "emission_width_at_300_K_eV": 0.31}}, "ground_state": {"method": "r²SCAN+rVV10", "program": "our DFT code", "energy_above_hull_meV_per_atom": 0, "magnetic_order": "none"}, "notes_on_the_results": {"notes": ["Aligned by the mean electrostatic potential, HSE06's valence-band top lies 0.24 eV below r²SCAN+rVV10's, and its conduction-band bottom 0.16 eV above r²SCAN+rVV10's, whose gap is 1.02 eV with the supercell's settings. These values leave out spin–orbit coupling, which narrows the ground state's gap by 0.02 eV. Unless it is said below, a deep level stays put while those edges move, so its depth changes by that edge's shift.", "No negative state was found to be stable in the gap (though the crossing (0/−1) lies only 0.30 eV inside the conduction band).", "At a charge of 0, it has 2 Hg at 2.67 Å, where Se had 2 Hg at 2.52 Å, and lies 0.4 Å off the site. At a charge of +1, with one unpaired electron and 49% of the atoms' spin on three Hg and one Se, it has 2 Hg at 2.75 Å, where Se had 2 Hg at 2.52 Å, and lies 0.5 Å off the site. At a charge of +2, it has 3 Hg at 2.92 to 3.34 Å, where Se had 3 Hg at 2.52 to 3.12 Å, and lies 0.5 Å off the site, and 2 Hg atoms have moved 0.8 Å away from the defect's site.", "At a charge of −2 it or the atoms near it can rearrange, but the best such structure that was found misses being stable by 0.36 eV where it comes nearest: it has 4 Hg at 2.69 to 3.04 Å, where Se had 3 Hg at 2.52 to 3.12 Å, and lies 0.3 Å off the site, and 2 Hg atoms have moved 0.7 to 0.9 Å off their sites.", "At a charge of +1 the defect can capture a hole from the valence-band top, which frees 0.91 eV. The atoms then move, by 6.9 amu^½ Å in mass-weighted distance, and give 0.34 eV to phonons, so the emission peaks at 0.57 eV. Of that relaxation, 0.10 eV is the correction for the cell's size, mostly for the ions' polarisation beyond it. The motion and its forces are only those within the cell. By the forces that set off that motion, the phonons' mean energy is 11 meV, and so the Huang–Rhys factor is 30. That makes the band 0.14 eV wide at half its height in the cold, and 0.31 eV at 300 K. The two states' parabolas cross 0.24 eV up, which is the classical barrier to capture without light. Any error in HSE06's gap passes into these energies. Stiff modes rule the phonons' mean energy, so the Huang–Rhys factor is a lower bound. In our tests in GaN, this method's emission peaks were 0.15 to 0.9 eV too low.", "These numbers aren't settled, and are only for information. With the Fermi level at the valence-band top, the formation energy came out at 2.88 eV at a charge of −1, 4.36 eV at −2, 6.02 eV at −3 and 7.60 eV at −4.", "With the Fermi level less than 0.34 eV above the valence-band top its energy is below zero, so it would form until it had pushed the Fermi level back.", "The charge +1 is stable by only 0.01 eV, which is within this method's error, so it may not be stable at all. Only the nearest neighbours are listed, so longer bonds may be left out."]}, "run_times": {"this_property": ["Our DFT code, r²SCAN single point, 2 runs (6 atoms): 6 s (81 k-points) and 8 s (243 k-points) on 4 vCPUs.", "Our DFT code, r²SCAN single point with band energies, 5 runs (6 atoms): from 3 s (81 k-points, bands at 19 k-points) to 16 s (81 k-points, bands at 69 k-points) on 4 vCPUs, summing to 39 s.", "Our DFT code, HSE06 single point with band energies (6 atoms, 144 k-points, bands at 2 k-points): 47 s on 16 vCPUs (AMD EPYC).", "Our DFT code, r²SCAN DFPT Γ-point phonons, permittivity and Born charges with their ground state (6 atoms, 196 k-points, further k-points of its own for the field's response): 79 s on 4 vCPUs (AMD EPYC 9R45).", "pydefect, finite-size charge corrections, 26 runs: 2 s each on 4 vCPUs, summing to 52 s.", "Its runs, timed or not, include those on the perfect crystal, and any on an element, but not those behind its hull of competing phases."]}}